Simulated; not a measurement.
{"formula": "SnO", "space_group": "I4/m", "property": "refractive index and optical absorption", "method": {"name": "r²SCAN+rVV10 by independent particles, moved to HSE06's gap, without excitons, local fields, phonons or spin–orbit coupling", "program": "dft", "known_error": "In our tests on 54 crystals with direct gaps over 1.2 eV, it missed the refractive index measured below the gap by 3% on average, while Abbe numbers were about a quarter too high, and absorption near the edge was often only half the measured."}, "notes": ["Local fields would lower the index and the absorption most for light polarised perpendicular to its chains.", "The onsets share the error of HSE06's gap. In our tests on 31 oxides and halides of Zn, Cd, Ga, In, Ge, Sn or Sb, HSE06's gap was nearly always narrower than the measured one, by 0.55 eV on average.", "Coordinates of k are in the reciprocal axes of the conventional cell.", "The remaining notes are on the crystal's structure and ground state.", "The gap in r²SCAN+rVV10 is typically 20 to 30% too narrow, by our tests."], "caution": "The crystal's structure or ground state is in some doubt; see the notes after the results.", "values": {"refractive_index_at_long_wavelengths": 2.41, "electronic_permittivity": 5.83, "refractive_index_at_589_nm": 2.62, "refractive_index_at_589_nm_by_polarisation": {"across c": 2.47, "along c": 2.9}, "birefringence_at_long_wavelengths": 0.208, "birefringence_at_589_nm": 0.43, "abbe_number": null, "onset_of_direct_absorption_at_1_per_μm_eV": 1.86, "onset_above_band_gap_eV": 0.24, "onset_of_direct_absorption_at_10_per_μm_eV": 2.97, "direct_absorption_at_589_nm_per_μm": 4.8, "efficiency_of_an_ideal_solar_cell_0.5_μm_thick_by_direct_absorption_percent": 21.6}, "measured": ["Measured on SnO (P4/nmm): refractive index 2.78 (at 589 nm)."], "structure": {"cell": {"a": 10.251, "c": 3.256}, "sites": [["Sn", "8h", 0.0548, 0.2678, 0], ["O", "8h", 0.1217, 0.6287, 0]], "relaxed_in": "r²SCAN+rVV10", "starting_structure": "a calculated one from the Alexandria database"}, "ground_state": {"method": "r²SCAN+rVV10", "program": "dft", "energy_above_hull_meV_per_atom": 162, "magnetic_order": "none"}, "notes_on_the_results": {"notes": ["Every transition is moved up by 0.37 eV, which makes the least direct gap 1.86 eV, as in HSE06. The band gap in HSE06 is 1.62 eV, and without phonons nothing is absorbed between the two.", "The transition across r²SCAN+rVV10's least direct gap, at a point near k = (0.08, 0.22, 0.48), is weak: its Kane energy 2|p|²/m is 0.33 eV, as a mean over polarisations (0.47 across c and 0.05 along c). The first transition at that point whose mean Kane energy is 1 eV or more lies 1.46 eV higher.", "Some polarisation reaches 1 per μm at 1.86 eV, and at 1.97 eV all of them do, a spread of 0.12 eV. By axis, it is first reached at 1.86 eV across c and 1.97 eV along c.", "Up to 9 eV, the mean ε₂, smoothed by 0.1 eV, has peaks of 1.3 at 2.0 eV and 10 at 3.6 eV.", "Light of 589 nm lies above the direct gap, so the index there is the real part of a complex one, which we haven't tested and which can change fast with the wavelength. The mean index doesn't rise from 656 nm to 486, where it is 2.86 and 2.78, so it has no Abbe number.", "Sunlight (AM1.5G) offers 24.8 mA/cm² above the band gap of 1.62 eV, of which a film 500 nm thick on a mirror, with no reflection at its front, absorbs 17.9 by direct transitions. With only the radiative loss of a perfect absorber with that gap, a film's efficiency would be 21.6%.", "The remaining notes are on the crystal's structure and ground state.", "Another structure of this formula, a measured one (COD 1100021) in space group P4/nmm, lies 123 meV per atom below the crystal."]}, "run_times": {"this_property": ["HSE06 single point with band energies (8 atoms, 81 k-points, bands at 5 k-points): 14 s on 16 vCPUs (AMD EPYC).", "r²SCAN+rVV10 single point with independent-particle optics (8 atoms, 96 k-points, 48-point k-mesh for the optics, 73 bands, k·p interpolation between the k-points): 24 s on 4 vCPUs (AMD EPYC).", "r²SCAN+rVV10 single point with independent-particle optics (8 atoms, 96 k-points, 1 k-point for the optics, 13 empty bands): 16 s on 4 vCPUs (Intel Xeon).", "Together these used 6.4 vCPU-minutes."]}}